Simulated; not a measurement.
{"formula": "Y3Mg3RhIr2", "space_group": "P-62m", "property": "Bader charges", "method": {"name": "r²SCAN, with Bader's analysis of the density", "program": "our DFT code", "known_error": "In our tests on over 100 crystals, our DFT code's and VASP's mean charges of an element differed by 0.01 e in the median, and by about 0.3 e at most, in perchlorates, where our DFT code's match a calculation with all the electrons."}, "notes": ["A Bader charge is not an oxidation state: in a salt it's usually smaller, and in an alloy it also counts how the atoms share the space.", "Our own script averages the atoms' charges, and gives any maximum of the density on a bond between two like atoms of a non-metal or metalloid to those atoms.", "Electrons between the atoms, as in an electride, count as an atom's unless the density has a maximum there.", "The values leave out spin–orbit coupling."], "structure": {"cell": {"a": 7.249, "c": 4.046}, "sites": [["Y", "3f", 0.4129, 0, 0], ["Mg", "3g", 0.7566, 0, 0.5], ["Rh", "1a", 0, 0, 0], ["Ir", "2d", "1/3", "2/3", 0.5]], "relaxed_in": "r²SCAN", "starting_structure": "a calculated one from the Open Quantum Materials Database"}, "values": {"mean_charges_e": {"Y": 1.62, "Mg": 1.44, "Rh": -3.36, "Ir": -2.92}, "mean_basin_volumes_Å3": {"Y": 16.0, "Mg": 6.9, "Rh": 40.5, "Ir": 37.6}}, "ground_state": {"method": "r²SCAN", "program": "our DFT code", "energy_above_hull_meV_per_atom": 3, "magnetic_order": "none"}, "run_times": {"this_property": ["Our DFT code, r²SCAN single point with Bader charges (9 atoms, 588 k-points): 28 s on 4 vCPUs (AMD EPYC)."]}}